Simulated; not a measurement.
{"material": "amorphous La₅₀Zr₅₀ oxynitride with 25% N", "nominal_atomic_percent": {"La": 19.57, "N": 15.22, "O": 45.65, "Zr": 19.57}, "how_its_cells_were_made": "The learned potential PET-MAD-S 1.6 cooled 6 melts of about 99 atoms (starting temperature 4000 to 4300 K) at 88 to 94 K/ps, with its pressure corrected to DFT's, to 45% of their starting temperature, and then to 300 K in a few ps. VASP, in r²SCAN+rVV10 without spin, then relaxed each glass's atoms and volume at 0 K. Springs kept the hot anions from pairing. So fast a quench leaves more disorder than a real glass has, and the composition may really crystallise or unmix.", "cell": "Number 5 of 6. One cell's values scatter about the glass's.", "atoms_in_the_cell": {"La": 21, "N": 15, "O": 47, "Zr": 19}, "structure": {"method": "A learned potential's quench, last relaxed in r²SCAN+rVV10 by our DFT code.", "cubic_cell_side_angstrom": 11.689, "positions_angstrom": {"La": [[3.7, 11.21, 3.62], [8.18, 4.83, 3.18], [9.27, 8.12, 1.91], [7.53, 0.68, 7.35], [0.84, 8.3, 8.15], [2.95, 10.52, 10.62], [5.93, 3.08, 5.52], [0.68, 11.34, 1.7], [6.18, 8.32, 4.35], [2.74, 5.68, 10.47], [5.25, 3.27, 9.32], [8.62, 1.58, 11.13], [2.92, 1.3, 7.3], [3.69, 2.3, 1.1], [3.43, 5.97, 6.51], [1.07, 5.51, 2.66], [10.37, 5.13, 11.57], [10.5, 2.27, 5.7], [6.95, 9.57, 9.72], [6.72, 6.31, 11.42], [10.45, 6.08, 5.6]], "N": [[2.6, 8.42, 6.56], [11.21, 8.92, 5.77], [2.17, 6.67, 0.86], [1.39, 10.17, 3.85], [9.11, 11.1, 5.68], [10.65, 7.63, 10.54], [5.91, 3.62, 2.9], [3.35, 7.14, 3.69], [8.71, 2.87, 1.62], [10.56, 0.59, 3.45], [9.31, 9.17, 8.58], [0.89, 6.32, 4.9], [1.0, 1.93, 8.96], [0.53, 0.31, 6.53], [4.98, 9.41, 2.49]], "O": [[6.15, 10.42, 7.83], [7.23, 1.29, 4.13], [1.82, 5.96, 8.18], [5.22, 10.35, 11.21], [5.14, 0.49, 1.98], [5.19, 7.68, 6.89], [0.19, 10.52, 9.62], [5.14, 6.49, 1.61], [10.97, 9.65, 0.73], [7.81, 0.13, 1.59], [3.09, 3.58, 8.04], [2.0, 8.26, 10.22], [9.76, 1.4, 8.0], [8.58, 5.5, 7.45], [6.06, 2.33, 0.08], [2.17, 9.48, 1.01], [9.08, 6.83, 3.78], [5.01, 5.35, 10.26], [2.05, 0.79, 11.68], [10.84, 6.83, 7.74], [2.99, 4.06, 2.62], [3.89, 4.28, 4.99], [2.78, 3.31, 11.03], [8.46, 5.97, 1.19], [11.03, 1.27, 0.45], [7.79, 9.69, 3.17], [11.25, 6.88, 1.51], [10.84, 3.97, 7.31], [7.53, 2.5, 9.16], [10.45, 3.81, 3.81], [6.17, 5.89, 4.6], [2.15, 1.42, 2.88], [5.39, 1.75, 7.43], [7.14, 7.28, 9.09], [8.67, 11.05, 10.44], [1.32, 3.02, 5.89], [4.87, 10.17, 5.31], [10.17, 3.05, 10.18], [8.7, 5.25, 9.99], [5.67, 4.79, 7.32], [7.9, 7.85, 6.12], [8.26, 2.91, 6.43], [3.82, 1.54, 5.07], [0.17, 3.67, 1.14], [3.26, 10.8, 8.31], [0.66, 4.47, 10.09], [7.36, 8.69, 0.36]], "Zr": [[9.06, 3.66, 8.45], [10.54, 2.41, 2.2], [8.53, 11.55, 3.69], [11.53, 10.85, 5.0], [2.53, 2.83, 4.33], [1.64, 8.23, 4.8], [1.05, 3.99, 8.13], [9.37, 7.04, 8.99], [0.79, 2.48, 10.97], [0.79, 8.05, 0.26], [4.67, 5.25, 3.24], [3.63, 7.91, 1.88], [6.28, 10.33, 1.31], [11.46, 0.45, 8.37], [6.8, 6.43, 7.23], [9.3, 9.24, 6.5], [10.23, 9.75, 10.44], [6.73, 1.96, 2.01], [4.33, 9.55, 7.06]]}}, "density": {"method": "The volume that VASP's r²SCAN+rVV10 gave after the learned potential's quench.", "known_error": "It was 4% from the measured density (root mean square) in 45 oxide glasses and dense films.", "g_per_cm3": 5.84}, "thermal_conductivity": {"method": "Calculated by the harmonic theory of Allen and Feldman, in r²SCAN+rVV10 without spin, by our plane-wave PAW DFT code. That relaxed the cell's atoms again at its volume, to 0.003 eV/Å, and found its force constants by perturbation theory, at 500 eV and Γ. They were interpolated to 4×4×4 wavevectors, with the long-ranged forces of the Born charges. A mode's diffusivity sums its couplings to the others by the heat flux, and we gave that sum's delta function a Gaussian's standard deviation of 0.92 meV, which is four spacings of the lower half of the modes. The modes have Bose–Einstein statistics, and the structure is frozen at every temperature. Anharmonicity, the long free paths of sound waves, any electrons' heat and a film's interfaces are left out.", "known_error": "It usually reads low, and it failed its check on films. For about 55 bulk oxide glasses at room temperature, it gave a median 0.8 of the measured value, and 0.65 to 1.1 for eight in ten. About a quarter of those were measured as diffusivities, which we multiplied by our own heat capacities. For 19 oxide and nitride films the median was 0.8 too, but that range was 0.5 to 1.6, and it predicted the changes between one laboratory's films no better than assuming none. In–Zn and In–Ga–Zn oxides read 0.45 to 0.75, and no oxide of Hf or Zr could be checked. Other temperatures are nearly unchecked, and the cold values can be much lower still, as Si₃N₄'s was at 100 K.", "at_300_k_w_per_m_k": 0.757, "along_x_y_and_z_at_300_k_w_per_m_k": [0.726, 0.773, 0.772], "by_temperature_w_per_m_k": {"100 K": 0.416, "150 K": 0.555, "200 K": 0.65, "250 K": 0.714, "300 K": 0.757, "400 K": 0.809, "500 K": 0.836, "600 K": 0.852}}, "dielectric_response": {"method": "Perturbation theory in r²SCAN+rVV10 by our DFT code, on a shifted 2×2×2 mesh, with the ions' part from the harmonic modes at Γ. One soft mode can dominate that part in a cell.", "known_error": "These weren't themselves checked against measurements. In 356 oxide cells both constants were a median 2% above those of a method in VASP, whose static constant erred by about 25% against measured oxides. That one was 1.6 to 1.8 times too high for five of nine films with much La or Zr, and only 0.4 to 0.6 of the four highest measured constants, those of Nb₂O₅, SrTa₂O₆, LaLuO₃ and a bismuth borate.", "electronic_dielectric_constant": 5.05, "static_dielectric_constant": 25.0, "mean_born_charges_e": {"La": 4.16, "N": -3.2, "O": -2.69, "Zr": 4.59}}, "run_times": ["r²SCAN+rVV10 relaxation, perturbation theory with a field and Allen–Feldman sums in our DFT code (102 atoms): 748 s on 16 vCPUs (AMD EPYC)."]}